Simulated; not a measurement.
{"formula": "PbCuVO4(OH)", "space_group": "Pnma", "property": "magnetic ground state among collinear orders", "method": {"name": "r²SCAN+U (U = 3 eV on Cu and 1 eV on V)", "program": "dft", "known_error": "It can choose the wrong order, or give one to a crystal that really has none, and on three antiferromagnets of divalent Cu in our tests, r²SCAN with a U made the strongest coupling 1.3 to 1.9 times the measured one. Its competing phases and elements may have used any of our builds. Put on one zero, their energies agreed within 0.13 meV per atom in nine of ten, but about one magnetic run in fifty ended in another state."}, "notes": ["The moments are spins alone, and a site's is that within a sphere whose radius is about 0.4 of its atom's shortest bond.", "A label such as O4 counts that element's sites, in the structure's order.", "The values with spin–orbit coupling rest on a further run, with no atom moved and the spins started along c. All the others leave it out.", "In our tests on ten oxides and oxychlorides of divalent Cu, the gap in r²SCAN with a U missed measured ones by 0.4 eV on average, and was from 1.0 too narrow to 0.4 too wide.", "Where Cu is beyond divalent, the gap and the moments can be false: r²SCAN with a U gave both to LaCuO₃, whose films are paramagnetic metals (Wang et al., arXiv:2504.07369, 2025)."], "caution": "Some of these results are doubtful; see the notes after them.", "structure": {"cell": {"a": 7.717, "b": 6.043, "c": 9.233}, "sites": [["Pb", "4c", 0.1374, 0.25, 0.3304], ["Cu", "4a", 0, 0, 0], ["V", "4c", 0.1177, 0.25, 0.6979], ["O", "4c", 0.1391, 0.25, 0.0628], ["O", "4c", 0.2908, 0.25, 0.5853], ["O", "4c", 0.4444, 0.25, 0.9119], ["O", "8d", 0.1141, 0.0058, 0.8019], ["H", "4c", 0.2491, 0.25, 1.0088]], "relaxed_in": "r²SCAN+U (U = 3 eV on Cu and 1 eV on V)", "starting_structure": "a measured one from the Crystallography Open Database"}, "values": {"magnetic_order": "antiferromagnetic", "kind_of_order_is_decided_in_this_method": true, "net_moment_μB_per_formula_unit": 0.0, "site_moments_μB": {"Cu": [0.72, -0.72], "O4": [0.04, -0.04]}, "with_spin_orbit": {"sizes_of_spin_moments_μB": {"Cu": 0.72}}, "without_it_on_the_same_k_points": {"sizes_of_spin_moments_μB": {"Cu": 0.72}}, "list_of_orders": [{"order": "the ground state's order (spins opposed in all of the Cu–Cu pairs at 3.02 Å, none at 6.02 Å and none at 6.04 Å)", "energy_meV_per_magnetic_atom": -3.8}, {"order": "spins opposed in all of the Cu–Cu pairs at 3.02 Å, half at 6.02 Å and none at 6.04 Å", "energy_meV_per_magnetic_atom": -3.2}, {"order": "spins opposed in all of the Cu–Cu pairs at 3.02 Å, all at 6.02 Å and none at 6.04 Å", "energy_meV_per_magnetic_atom": -2.6}, {"order": "spins opposed in half of the Cu–Cu pairs at 3.02 Å, half at 6.02 Å and all at 6.04 Å", "energy_meV_per_magnetic_atom": -2.2}, {"order": "parallel spins", "energy_meV_per_magnetic_atom": 0}]}, "ground_state": {"method": "r²SCAN+U", "program": "dft", "energy_above_hull_meV_per_atom": 0}, "notes_on_the_results": {"notes": ["By their coarse meshes of k-points, the list's energies can be several meV off.", "Spins are opposed in all of the Cu–Cu pairs at 3.02 Å. The spins form alternating (010) layers, 3.0 Å apart.", "This is the lowest state found from 13 collinear starts. The list's distances and energies, per Cu, are from rougher runs with fewer k-points, on the structure relaxed from parallel spins. With the full k-points, and relaxed only where that promised a gain, this state lies 3.8 meV per Cu below parallel spins. Relaxing this order promised next to no gain, so its structure is the one to which the parallel start relaxed. The list leaves out further states, from −2.0 up.", "The electrons with a U may settle in several states, and this is the lowest that a search found in this cell."]}}